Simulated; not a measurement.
{"formula": "RaNiO2", "space_group": "Cmcm", "property": "refractive index and optical absorption", "method": {"name": "r²SCAN+U by independent particles, moved to HSE06's gap, without excitons, local fields, phonons or spin–orbit coupling", "program": "dft", "known_error": "In our tests on 54 crystals with direct gaps over 1.2 eV, it missed the refractive index measured below the gap by 3% on average, while Abbe numbers were about a quarter too high, and absorption near the edge was often only half the measured."}, "notes": ["The onsets share the error of HSE06's gap. In our tests on eight compounds of Cr, Fe, Co or Ni without moments, HSE06's gap was always wider than the measured one, by 0.5 to 2.3 eV, about as much as it lay above plain r²SCAN's.", "The remaining notes are on the crystal's structure and ground state.", "Nearly all the compounds of Ra from which the hull is built are copies of like elements' compounds, so a missing competing phase is likelier than usual.", "In a compound of low-spin Fe, Co or Ni without moments, the gap in r²SCAN+U can be too wide as well as too narrow."], "caution": "Some of these results are doubtful; see the notes after them.", "structure": {"cell": {"a": 5.831, "b": 9.571, "c": 4.792}, "sites": [["Ra", "4c", 0, 0.3447, 0.25], ["Ni", "4a", 0, 0, 0], ["O", "8g", 0.2157, 0.0767, 0.25]], "relaxed_in": "r²SCAN+U (U = 2.4 eV on Ni)", "starting_structure": "a guess, made by putting other elements into another crystal's structure, with its cell estimated from like compounds, by learned potentials and a fit to DFT's volumes"}, "values": {"refractive_index_at_long_wavelengths": 2.12, "electronic_permittivity": 4.51, "refractive_index_at_589_nm": 2.22, "refractive_index_at_589_nm_by_polarisation": {"along a": 2.18, "along b": 2.11, "along c": 2.38}, "birefringence_at_long_wavelengths": 0.189, "birefringence_at_589_nm": 0.271, "abbe_number": null, "onset_of_direct_absorption_at_1_per_μm_eV": 2.7, "onset_above_band_gap_eV": 0.04, "onset_of_direct_absorption_at_10_per_μm_eV": 3.75, "direct_absorption_at_589_nm_per_μm": 0, "efficiency_of_an_ideal_solar_cell_0.5_μm_thick_by_direct_absorption_percent": 8.3}, "ground_state": {"method": "r²SCAN+U", "program": "dft", "energy_above_hull_meV_per_atom": 0, "magnetic_order": "none"}, "notes_on_the_results": {"notes": ["Every transition is moved up by 0.85 eV, which makes the least direct gap 2.67 eV, as in HSE06. That is also its band gap.", "The transition across r²SCAN+U's least direct gap, at Γ, is weak: its Kane energy 2|p|²/m is 0.64 eV, as a mean over polarisations (0.00 along a, 0.00 along b and 1.9 along c). That is summed over the 2 transitions within about 0.03 eV of the lowest. The first transition at that point whose mean Kane energy is 1 eV or more lies 2.03 eV higher.", "Some polarisation reaches 1 per μm at 2.68 eV, and at 3.37 eV all of them do, a spread of 0.69 eV. By axis, it is first reached at 3.37 eV along a, 2.99 eV along b and 2.68 eV along c.", "Up to 10 eV, the mean ε₂, smoothed by 0.1 eV, has peaks of 4.1 at 4.5 eV, 4.8 at 6.8 eV and 3.0 at 9.4 eV.", "The mean index rises by 0.1072 from 656 to 486 nm, for an Abbe number of 11.4, which doesn't count, since the crystal absorbs at or near those wavelengths.", "Sunlight (AM1.5G) offers 4.3 mA/cm² above the band gap of 2.67 eV, of which a film 500 nm thick on a mirror, with no reflection at its front, absorbs 3.8. With only the radiative loss of a perfect absorber with that gap, a film's efficiency would be 8.3%.", "If this gap lies between the filled and the empty d levels of Ni, HSE06 may overstate it, since in pyrite it sets such levels over 1 eV farther apart than GW does (Zhang and Jiang, 2021, Front. Chem. 9, 747972). The onsets would then be too high, and the index too low."]}, "run_times": {"this_property": ["HSE06 single point with band energies (8 atoms, 64 k-points, bands at 1 k-point): 14 s on 16 vCPUs (Intel Xeon).", "r²SCAN+U single point with independent-particle optics, 2 runs (8 atoms, 288 k-points): 27 s (1 k-point for the optics, 33 empty bands) and 7.8 min (48 empty bands, k·p interpolation between the k-points) on 4 vCPUs (Intel Xeon).", "Together these used 37 vCPU-minutes."]}}